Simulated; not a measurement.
{"formula": "BaSnSi3O9", "space_group": "P-6c2", "property": "point defect", "of": {"defect": "Si on Sn's site"}, "method": {"name": "HSE06 supercell at one k-point, with the atoms held where r²SCAN left them after a search in PBEsol, and corrected for its size", "program": "VASP 6.6.1, with our DFT code for the band gap and the permittivities, and pydefect 0.10.1 for the correction", "known_error": "This sort of defect wasn't checked systematically, but donors' levels deeper than 0.1 eV were 0.3 eV from measured ones on average, and anion vacancies' 0.5 eV; it binds localised holes less deeply than our study in r²SCAN, by up to 2 eV in the widest gaps."}, "notes": ["Charges from +2 to −2 were calculated, in a supercell of 84 atoms whose images lie 9.9 Å apart. There, at one mean-value k-point, away from Γ, VASP relaxed 14 defect structures with PBEsol, and then, with r²SCAN, the best at each charge that the defect held. A relaxation stops, often at its first step in the second functional, once it is predicted to gain under 4 meV more in the first or 8 meV in the second, and that gain is counted. One that runs out of steps may have up to 50 meV left. The size correction (after Kumagai and Oba) uses a static permittivity of 7.2 to 8.1 by axis.", "An electron that might trap itself beside it wasn't sought.", "The remaining notes are on the crystal's structure and ground state.", "The gap in r²SCAN is typically 20 to 30% too narrow, by our tests."], "caution": "Some of these results are doubtful; see the notes after them.", "values": {"stable_charges": null, "transition_levels": null}, "structure": {"cell": {"a": 6.753, "c": 9.888}, "sites": [["Ba", "2a", 0, 0, 0], ["Sn", "2c", "1/3", "2/3", 0], ["Si", "6k", 0.4479, 0.0503, 0.25], ["O", "6k", 0.4173, 0.2774, 0.25], ["O", "12l", 0.0873, 0.41, 0.1144]], "relaxed_in": "r²SCAN", "starting_structure": "a measured one from the Crystallography Open Database"}, "ground_state": {"method": "r²SCAN", "program": "our DFT code", "energy_above_hull_meV_per_atom": 0, "magnetic_order": "none"}, "notes_on_the_results": {"notes": ["VASP then ran HSE06 on two of the defect's structures and on the perfect cell, with the atoms held. Those are the states that were stable in r²SCAN or might become so, and the hybrid hasn't tested any other charge. The valence-band top is the perfect cell's highest level, moved by r²SCAN's step from its k-point to the true top, and the gap of 5.8 eV is HSE06's by our DFT code. These values leave out spin–orbit coupling, which hardly changes the ground state's gap.", "Its levels in HSE06 aren't settled, since the study in r²SCAN, with self-interaction taken out, traps a hole on it, and the hybrid binds it less than that study does, and by under 0.6 eV if at all, on a structure from that study.", "Counting from the valence-band top, the study from r²SCAN's energies, in the same gap, has (+1/0) at 1.11 eV. That study's energy at a charge of +1 isn't plain r²SCAN's, whose self-interaction tends to spread a carrier. The trapped hole's energy is taken from its orbital, as calculated in the same structure without that carrier.", "These further numbers aren't settled. By HSE06's own states, at +1 and 0, (+1/0) lies 0.24 eV above the valence-band top."]}, "run_times": {"this_property": ["Our DFT code, r²SCAN single point (28 atoms, 48 k-points): 6 s on 16 vCPUs (AMD EPYC).", "Our DFT code, HSE06 single point with band energies (28 atoms, 18 k-points, bands at 1 k-point): 85 s on 16 vCPUs (AMD EPYC).", "Our DFT code, r²SCAN single point with band energies (28 atoms, 75 k-points, bands at 4 k-points): 21 s on 4 vCPUs (AMD EPYC).", "Our DFT code, r²SCAN DFPT Γ-point phonons, permittivity and Born charges with their ground state (28 atoms, 48 k-points, further k-points of its own for the field's response): 3.0 min on 4 vCPUs (AMD EPYC 9R45).", "pydefect, finite-size charge corrections, 18 runs: 2 to 5 s each on 4 vCPUs, summing to 61 s.", "Its runs, timed or not, include those on the perfect crystal, and the semilocal search for the defect's structures."]}}